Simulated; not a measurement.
{"title": "Sn dissolved in Ni₂Si", "series": ["Guests in Ni₂Si, between the sites", "Guests in Ni₂Si, on the Ni site", "Guests in Ni₂Si, on the Si site", "Sn in silicides, between the sites", "Sn in silicides, on a metal's site", "Sn in silicides, on a non-metal's site"], "method": "Plane-wave PAW DFT in our DFT code, in a neutral periodic cell of the ideal crystal, of fixed size, at 0 K, with no zero-point energy or spin–orbit coupling. The learned potential PET-OMat-S 1.0 proposed starting structures, and gives none of the values. r²SCAN relaxed them with quicker settings: a 2×2×2 k-mesh, a smearing of 0.2 eV, coarser grids, larger cores for a host's late metals, and plane waves that fade out around 390 eV. r²SCAN's energies are single points at those structures, on a 7×7×6 mesh (interpolated from a coarser one) with that cutoff at 510 eV and a search for lower electronic and magnetic states, and are extrapolated from a smearing of 0.1 eV to none. PBEsol, RPBE and optB86b-vdW gave single points on the coarse mesh, with spin only where r²SCAN has moments and with those structures stretched to each one's own lattice, and take r²SCAN's correction for the mesh.", "definitions": "A solution energy is that of putting one guest atom in the crystal, and is positive where that costs energy. The guest comes from white (β) Sn. A removed host atom goes to a reservoir at either of two limits. Each is where the host meets that pure element (face-centred cubic Ni; diamond-cubic Si) or, if that comes first, where the other element's vacancies cost nothing. Each method has its own limits, which are named as in r²SCAN. These are outer bounds, which ignore antisites, the host's other compounds and any that the guest would form. A relaxation volume is by how much the defect would swell the crystal at a fixed shape (which the bulk modulus also assumes), from the cell's pressure. The strain energy is roughly what that swelling would take off the solution energy, and hasn't been taken off. A route's highest saddle includes the making of any vacancy, and so is its activation energy in equilibrium, along its easiest direction. Routes and sites that aren't listed aren't compared, and may be lower.", "known_errors": "These solution energies haven't been checked against measurements. Interstitials' barriers in compounds haven't been checked against measurements. In compounds, activation energies were on average 51% off the measured ones, and 9 of 10 were too high. That misses our mark for the values. In tests, a final mesh 1.6 times as dense moved 9 solution energies by 0.03 eV on average (0.9% of their size, and 0.06 eV at most). Cells of twice the size moved 15 solution energies by 0.05 eV on average (1.4% of their size, and 0.19 eV at most). VASP in our DFT code's place moved 9 solution energies by 0.01 eV on average (0.3% of their size, and 0.03 eV at most).", "doubts": ["Some of these results are doubtful; see the notes after them."], "host": {"name": "Ni₂Si", "structure": "Co₂Si type", "space_group": "Pnma (62)", "r²SCAN lattice constants, Å": [4.93, 3.698, 7.01], "r²SCAN bulk modulus, GPa": 219, "supercell": "96 sites, at least 10.19 Å from their images", "formation energy, eV per atom": {"r²SCAN": -0.53, "PBEsol": -0.62, "RPBE": -0.51, "optB86b-vdW": -0.54}, "r²SCAN mean Bader charges, e": {"Ni": -0.28, "Si": 0.56}, "r²SCAN chemical potentials, in eV from the pure elements'": {"Ni-rich": {"Ni": 0.0, "Si": -1.58}, "Si-rich": {"Ni": -0.79, "Si": 0.0}}}, "sites": {"on the Ni site": {"solution energy, eV": {"against pure Ni": {"r²SCAN": 3.57, "PBEsol": 3.48, "RPBE": 3.35, "optB86b-vdW": 3.46}, "Ni-rich": {"r²SCAN": 3.57, "PBEsol": 3.48, "RPBE": 3.35, "optB86b-vdW": 3.46}, "Si-rich": {"r²SCAN": 2.78, "PBEsol": 2.54, "RPBE": 2.58, "optB86b-vdW": 2.66}}, "agreement": "r²SCAN, PBEsol, RPBE and optB86b-vdW put its value against pure Ni from 3.35 to 3.57 eV, a spread of 6% of r²SCAN's value.", "in r²SCAN": {"guest's nearest atoms' distances, Å": {"Ni": [2.53, 2.55, 2.58, 2.58, 2.59, 2.62, 2.62, 2.69], "Si": [2.61, 2.61, 2.71, 2.71, 2.72, 3.21]}, "guest's Bader charge, e": 0.6, "guest's Bader volume, Å³": 14.0, "guest's moment, μB": 0.0, "relaxation volume, Å³": 13.2, "those distances in the perfect crystal, Å": {"Si": [2.32, 2.32, 2.39, 2.55, 2.55], "Ni": [2.54, 2.54, 2.54, 2.54, 2.56, 2.61, 2.69, 2.69]}, "guest's distance from the site, Å": 0.09, "largest move of a host atom, Å": 0.27, "strain energy of the fixed cell, eV": 0.12, "atoms around the guest (x y z from it, Å)": "Ni 0.73 0.00 2.42; Ni 2.50 0.00 0.55; Ni 1.45 -1.82 -1.11; Ni 1.45 1.82 -1.11; Ni -2.52 0.00 0.57; Si -1.46 -2.01 -0.79; Si -1.46 2.01 -0.79; Ni -1.02 -1.88 1.52; Ni -1.02 1.88 1.52; Ni -1.91 0.00 -1.89; Si 1.38 1.96 1.28; Si 1.38 -1.96 1.28; Si 1.00 0.00 -2.54; Si -1.58 0.00 2.79; Ni -0.43 1.82 -2.91; Ni -0.43 -1.82 -2.91", "each Wyckoff site's energy over the lowest, with the quicker settings, eV": [["4c", 0.0], ["4c", 0.27]]}}, "on the Si site": {"solution energy, eV": {"against pure Si": {"r²SCAN": 1.82, "PBEsol": 1.91, "RPBE": 1.68, "optB86b-vdW": 1.69}, "Ni-rich": {"r²SCAN": 0.24, "PBEsol": 0.03, "RPBE": 0.14, "optB86b-vdW": 0.08}, "Si-rich": {"r²SCAN": 1.82, "PBEsol": 1.91, "RPBE": 1.68, "optB86b-vdW": 1.69}}, "agreement": "r²SCAN, PBEsol, RPBE and optB86b-vdW put its value against pure Si from 1.68 to 1.91 eV, a spread of 13% of r²SCAN's value.", "in r²SCAN": {"guest's nearest atoms' distances, Å": {"Ni": [2.44, 2.44, 2.45, 2.48, 2.48, 2.49, 2.49, 2.64, 2.64, 2.69], "Si": [3.12, 3.13]}, "guest's Bader charge, e": 0.55, "guest's Bader volume, Å³": 14.2, "guest's moment, μB": 0.0, "relaxation volume, Å³": 9.7, "those distances in the perfect crystal, Å": {"Ni": [2.29, 2.29, 2.29, 2.3, 2.32, 2.32, 2.39, 2.55, 2.55, 2.68]}, "guest's distance from the site, Å": 0.03, "largest move of a host atom, Å": 0.19, "strain energy of the fixed cell, eV": 0.06, "atoms around the guest (x y z from it, Å)": "Ni 0.67 1.98 1.26; Ni 0.67 -1.98 1.26; Ni -0.19 0.00 -2.44; Ni -1.30 -2.00 -0.69; Ni -1.30 2.00 -0.69; Ni 2.47 0.00 0.35; Ni -0.85 0.00 2.34; Ni 1.24 -1.90 -1.34; Ni 1.24 1.90 -1.34; Ni -2.67 0.00 0.36; Si -2.45 0.00 -1.93; Si 2.44 0.00 -1.95; Si -2.07 -1.86 1.58; Si -2.07 1.86 1.58; Ni 1.65 0.00 2.80"}}, "added, as an interstitial": {"solution energy, eV": {"r²SCAN": 5.16, "PBEsol": 5.07, "RPBE": 4.72, "optB86b-vdW": 4.91}, "agreement": "r²SCAN, PBEsol, RPBE and optB86b-vdW put it from 4.72 to 5.16 eV, a spread of 9% of r²SCAN's value.", "in r²SCAN": {"form": "The guest is on a site of Si, 0.01 Å from its centre. An atom of Si (2.8 Å from the guest) stands on a site of Ni. An atom of Ni (4.4 Å from the guest) lies off the sites, 2.04 Å from an atom of Si.", "guest's nearest atoms' distances, Å": {"Ni": [2.43, 2.45, 2.45, 2.46, 2.46, 2.58, 2.61, 2.63, 2.63, 2.65], "Si": [2.79, 3.08, 3.12]}, "guest's Bader charge, e": 0.59, "guest's Bader volume, Å³": 13.9, "guest's moment, μB": 0.0, "relaxation volume, Å³": 27.8, "atoms around the guest (x y z from it, Å)": "Ni 0.19 0.00 2.42; Ni 1.29 1.99 0.64; Ni 1.29 -1.99 0.64; Ni -0.67 1.97 -1.33; Ni -0.67 -1.96 -1.33; Ni 0.72 0.00 -2.47; Ni -2.60 0.00 -0.21; Ni -1.25 -1.93 1.28; Ni -1.25 1.93 1.28; Ni 2.63 0.00 -0.37; Si -1.72 0.00 -2.20; Si -2.32 0.00 2.02; Si 2.46 0.00 1.91; Si 2.04 -1.83 -1.63; Si 2.04 1.83 -1.63", "strain energy of the fixed cell, eV": 0.52}}}, "compared": {"Ni-rich": {"lowest of these sites": {"r²SCAN": "Si site", "PBEsol": "Si site", "RPBE": "Si site", "optB86b-vdW": "Si site"}, "each route's highest saddle over the guest on its lowest site, eV": {"as an interstitial": {"r²SCAN": 7.05, "PBEsol": 7.12, "RPBE": 6.36, "optB86b-vdW": 6.68}, "by Ni vacancies": {"r²SCAN": 5.38, "PBEsol": 5.71, "RPBE": 5.07, "optB86b-vdW": 5.4}}, "lowest of these routes": {"r²SCAN": "by Ni vacancies", "PBEsol": "by Ni vacancies", "RPBE": "by Ni vacancies", "optB86b-vdW": "by Ni vacancies"}}, "Si-rich": {"lowest of these sites": {"r²SCAN": "Si site", "PBEsol": "Si site", "RPBE": "Si site", "optB86b-vdW": "Si site"}, "each route's highest saddle over the guest on its lowest site, eV": {"as an interstitial": {"r²SCAN": 5.47, "PBEsol": 5.25, "RPBE": 4.82, "optB86b-vdW": 5.07}, "by Ni vacancies": {"r²SCAN": 2.22, "PBEsol": 1.96, "RPBE": 1.98, "optB86b-vdW": 2.18}}, "lowest of these routes": {"r²SCAN": "by Ni vacancies", "PBEsol": "by Ni vacancies", "RPBE": "by Ni vacancies", "optB86b-vdW": "by Ni vacancies"}}}, "notes_on_the_results": {"doubts": ["The route as an interstitial has doubts, which its own record lists.", "The route by Ni vacancies has doubts, which its own record lists."]}, "run_times": ["r²SCAN relaxation of the perfect supercell, in our DFT code (96 atoms): 31 s on 16 vCPUs (AMD EPYC).", "r²SCAN single points at the full cutoff, on the fine mesh with a search for lower electronic states, and on the coarse mesh, in our DFT code, 12 runs (96 to 97 atoms): 29 to 50 s each on one H100.", "single points in PBEsol, RPBE, optB86b-vdW, in our DFT code, 4 runs (96 to 97 atoms): 9 to 41 s each on one H100.", "relaxations of a reference crystal or molecule in each functional, in our DFT code, 8 runs (1 to 12 atoms): 6 to 52 s each on 8 vCPUs (AMD EPYC).", "a search for single sites' forms with the learned potential PET-OMat-S 1.0, which only proposes structures, 2 runs (96 atoms): 69 to 115 s each on 4 vCPUs (AMD EPYC).", "r²SCAN relaxations of one site, in our DFT code, 2 runs (96 atoms): 40 to 77 s each on 8 vCPUs (AMD EPYC).", "a search for forms and paths with the learned potential PET-OMat-S 1.0, which only proposes structures (97 atoms): 6,983 s on 8 vCPUs (AMD EPYC).", "a stretch of the search for the lowest path, which is many r²SCAN relaxations and elastic bands, in our DFT code (97 atoms): 506 s on one H100."]}